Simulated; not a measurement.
{"formula": "C10H8CaO11Zn", "space_group": "P2/c", "property": "band gap", "method": {"name": "HSE06, without phonons or spin–orbit coupling, but for the values that name the coupling", "program": "dft", "known_error": "In our tests on 150 semiconductors to which it gave 1 to 4 eV, HSE06 missed the measured gap by 0.3 eV on average, and was up to about 1 eV too narrow in ionic ones."}, "notes": ["Coordinates of k are in the reciprocal axes of the conventional cell."], "values": {"band_gap_eV": 4.0, "gap_type": "indirect", "valence_top_at": "Γ", "conduction_bottom_at": "zone-boundary point k = (0.5, 0, 0)", "least_direct_gap_eV": 4.06, "least_direct_gap_at": "zone-boundary point k = (0.5, 0, 0)", "band_gap_with_spin_orbit_eV": 4.0}, "structure": {"cell": {"a": 6.054, "b": 9.637, "c": 11.34, "beta": 115.59}, "sites": [["Ca", "2e", 0, 0.0126, 0.25], ["Zn", "2f", 0.5, 0.2595, 0.25], ["H", "4g", 0.258, 0.3953, 0.9046], ["H", "4g", 0.3609, 0.3794, 0.7132], ["H", "4g", 0.4638, 0.1545, 0.8363], ["H", "4g", 0.4502, 0.0091, 0.6025], ["C", "4g", 0.0354, 0.3556, 0.0059], ["C", "4g", 0.0838, 0.2021, 0.0073], ["C", "4g", 0.1107, 0.4166, 0.4405], ["C", "4g", 0.1433, 0.4401, 0.9463], ["C", "4g", 0.2337, 0.3304, 0.3777], ["O", "2f", 0.5, 0.6822, 0.25], ["O", "4g", 0.0282, 0.1377, 0.5955], ["O", "4g", 0.2173, 0.2013, 0.3787], ["O", "4g", 0.2497, 0.1487, 0.1122], ["O", "4g", 0.3517, 0.3947, 0.3247], ["O", "4g", 0.4081, 0.07, 0.8615]], "relaxed_in": "r²SCAN+rVV10", "starting_structure": "a measured one from the Crystallography Open Database"}, "ground_state": {"method": "r²SCAN+rVV10", "program": "dft", "energy_above_hull_meV_per_atom": 121, "band_gap_eV": 3.05, "magnetic_order": "none"}, "notes_on_the_results": {"notes": ["Spin–orbit coupling doesn't change the gap in r²SCAN on this structure, and so is taken not to change HSE06's."]}, "run_times": {"this_property": ["HSE06 single point with band energies (62 atoms, 12 k-points, bands at 6 k-points): 35 s on 16 vCPUs (Intel Xeon).", "r²SCAN single point, 2 runs (62 atoms): 11 s (16 k-points) and 21 s (72 k-points) on 16 vCPUs (AMD EPYC).", "r²SCAN single point with band energies, 2 runs (62 atoms, 16 k-points): 19 s (bands at 20 k-points) and 35 s (bands at 69 k-points) on 16 vCPUs (AMD EPYC).", "r²SCAN+SOC single point with band energies (62 atoms, 16 k-points, with a search for the band edges over many further k-points): 35 s on 16 vCPUs (AMD EPYC).", "Together these used 42 vCPU-minutes.", "Of these, the runs added for a study of the band edges with spin–orbit coupling (methods run: r²SCAN, r²SCAN+SOC) used 32 vCPU-minutes.", "A calculation may also rest on runs that weren't added for it."]}}